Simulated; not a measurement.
{"formula": "In4As3P", "space_group": "P-43m", "property": "spin–orbit splittings at the band edges", "method": {"name": "r²SCAN with spin–orbit coupling", "program": "dft", "known_error": "In our tests on 11 semiconductors with no atom heavier than tellurium, r²SCAN's split-off energies were typically 5% under the measured ones (in Carrier and Wei, arXiv:cond-mat/0403409), while its gaps are usually too narrow, and its spin splittings have had only one test against measurement (Sakano et al., arXiv:1205.3005)."}, "notes": ["The bands, and so the gap, were made self-consistent with spin–orbit coupling, with no atom moved."], "caution": "The crystal's structure or ground state is in some doubt; see the notes after the results.", "values": {"r²SCAN_gap_without_the_coupling_eV": 0.37, "r²SCAN_gap_with_the_coupling_eV": 0.29, "valence_top_at": "Γ", "conduction_bottom_at": "Γ", "valence_split_off_energy_eV": 0.28, "valence_spin_splitting_meV": 0, "conduction_spin_splitting_meV": 0, "conduction_spin_splitting_coefficient_α_eV_Å": "under 0.05"}, "structure": {"cell": {"a": 6.032}, "sites": [["In", "4e", 0.246, 0.246, 0.246], ["As", "3c", 0, 0.5, 0.5], ["P", "1a", 0, 0, 0]], "relaxed_in": "r²SCAN+rVV10", "starting_structure": "an ordered model of a disordered alloy, made by putting other elements into a structure from the Materials Project or the Crystallography Open Database and relaxing it with the learned potential PET-OMat"}, "ground_state": {"method": "r²SCAN+rVV10", "program": "dft", "energy_above_hull_meV_per_atom": 3, "magnetic_order": "none"}, "notes_on_the_results": {"notes": ["Without the coupling, the valence edge at Γ is a threefold level. With it, the edge there is fourfold, counting spins, and a twofold level lies 282 meV lower, which is the split-off energy.", "Without the coupling, the conduction edge isn't a threefold level that lies clear of the other bands, so it gets no split-off energy.", "Spins at the valence edge: the band's two branches lie within 1 meV of each other. At Γ the level is fourfold, or nearly, so no one linear coefficient describes it.", "Spins at the conduction edge: the band's two branches lie within 1 meV of each other. Near Γ they have no splitting that is linear in k, or one with a coefficient under 0.05 eV Å.", "The remaining notes are on the crystal's structure and ground state.", "In r²SCAN+rVV10, a gap as narrow as this crystal's is often half the real one, or less."]}, "run_times": {"this_property": ["r²SCAN single point, 2 runs (8 atoms): 6 s (54 k-points) and 9 s (256 k-points) on 4 vCPUs (AMD EPYC).", "r²SCAN single point with band energies, 3 runs (8 atoms, 5×5×5 k-mesh): from 6 s (bands at 2 k-points) to 11 s (bands at 36 k-points) on 4 vCPUs (AMD EPYC), summing to 26 s.", "r²SCAN+SOC single point with band energies (8 atoms, 5×5×5 k-mesh, with a search for the band edges over many further k-points): 20 s on 16 vCPUs (AMD EPYC).", "Together these used 8.1 vCPU-minutes."]}}